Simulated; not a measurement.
{"formula": "AlPS4", "space_group": "P-42c", "property": "electronic permittivity and Born charges", "method": {"name": "HSE06 perturbation theory, with the ions held, on the structure from r²SCAN+rVV10", "program": "dft", "known_error": "In our tests of HSE06 on 19 crystals without moments, the electronic permittivity was typically 2% from the measured one, and at worst 35% too low."}, "notes": ["Those differ slightly, which adds to the error of any difference between the runs, and can by itself fail a check.", "The indices and the reflectance, at normal incidence, hold well below the gap and above the vibrations, and the polarisability is by Clausius and Mossotti's relation. A single permittivity is a mean over directions, and the single index and the reflectance follow from the mean electronic permittivity. The principal indices are listed lowest first, and the birefringence is their spread.", "Tensors have x along a and y in the plane of a and b, and a Born tensor is that of the atom at its site's listed position, with a row for each direction of the field.", "The structure's stability wasn't tested in HSE06.", "The remaining notes are on the crystal's structure and ground state.", "The gap in r²SCAN+rVV10 is typically 20 to 30% too narrow, by our tests."], "values": {"electronic_permittivity": 4.02, "refractive_index": 2.0, "principal_refractive_indices": [1.971, 2.021, 2.021], "birefringence": 0.05, "reflectance_below_the_gap": 0.112, "electronic_polarisability_Å3_per_formula_unit": 17.3, "electronic_permittivity_tensor": [[4.08, 0, 0], [0, 4.08, 0], [0, 0, 3.89]], "born_charges_e": [{"site": "Al", "mean": 2.21, "tensor": [[3.75, 0, 0], [0, 1.16, 0], [0, 0, 1.72]]}, {"site": "P", "mean": 2.47, "tensor": [[4.09, 0, 0], [0, 1.43, 0], [0, 0, 1.89]]}, {"site": "S", "mean": -1.17, "tensor": [[-0.7, 0.08, 0.19], [0.1, -1.91, -0.12], [0.31, -0.11, -0.9]]}]}, "structure": {"cell": {"a": 5.678, "c": 8.967}, "sites": [["Al", "2a", 0, 0, 0.25], ["P", "2b", 0.5, 0, 0.25], ["S", "8n", 0.2042, 0.2764, 0.6235]], "relaxed_in": "r²SCAN+rVV10", "starting_structure": "a calculated one from the Materials Project"}, "ground_state": {"method": "r²SCAN+rVV10", "program": "dft", "energy_above_hull_meV_per_atom": 0, "magnetic_order": "none"}, "run_times": {"this_property": ["HSE06 single point (12 atoms, 8 k-points): 8 s on 16 vCPUs (AMD EPYC).", "HSE06 DFPT permittivity and Born charges with their ground state (12 atoms, 8 k-points): 2.9 min on 16 vCPUs (AMD EPYC).", "HSE06 DFPT permittivity and Born charges with their ground state (12 atoms, 32 k-points, 32-point k-mesh for the field's response in a reduced basis, 3×3×3 k-mesh for the exact exchange in that response): 19 min on 32 vCPUs (AMD EPYC).", "r²SCAN DFPT permittivity and Born charges with their ground state (12 atoms, 8 k-points): 27 s on 4 vCPUs (AMD EPYC).", "r²SCAN DFPT permittivity and Born charges with their ground state (12 atoms, 36 k-points, further k-points of its own for the field's response): 9 s on 16 vCPUs (Intel Xeon).", "Together these used 11 vCPU-hours."]}}